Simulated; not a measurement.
{"formula": "BaCrSn2F8", "space_group": "P-1", "property": "relaxed structure and formation energy", "method": {"name": "r²SCAN+U+rVV10 (U = 1 eV on Cr)", "program": "dft", "known_error": "On oxides and halides with a U in our tests, it missed measured formation enthalpies by 0.03 eV per atom and volumes by 2% on average; but in 131 F-rich crystals, r²SCAN+rVV10, mostly without a U, made every volume smaller than the measured one, by 6% on average. Its competing phases and elements may have used any of our builds. Put on one zero, their energies agreed within 0.13 meV per atom in nine of ten, but about one magnetic run in fifty ended in another state."}, "notes": ["The values with spin–orbit coupling rest on a further run, with no atom moved and the spins started along c. All the others leave it out.", "The hull is built from a list of measured and predicted phases of these elements, in the same method. Most of those were relaxed by a learned potential and then loosely by DFT, which in a few left the potential's cell as it was.", "The energies of the metals with a U, and of O₂, F₂ and Cl₂, each have a shift that is fitted to measured formation enthalpies.", "In our tests on fluorides of Cr and Co, the method favoured the metal's higher valence by about 0.2 eV per metal atom, which bears on the energy above the hull.", "A label such as F1 counts that element's sites, in the structure's order.", "The formation energy is relative to bcc Ba, Cr's fitted energy, grey Sn and F₂'s fitted energy.", "Our list of phases has no other structure of this formula, so none was compared.", "Its gap is called direct or indirect in the zone of the magnetic cell, which is twice as large as the crystal's primitive cell and folds its bands.", "In our tests on five chlorides and bromides, the gap in r²SCAN with a U was up to 1.5 eV too narrow. We have tested no fluoride, whose gap may be several eV too narrow.", "r²SCAN+U+rVV10 can choose the wrong magnetic order, or give one to a crystal that really has none."], "caution": "Some of these results are doubtful; see the notes after them.", "structure": {"cell": {"a": 4.199, "b": 6.333, "c": 7.556, "alpha": 79.88, "beta": 68.04, "gamma": 87.25}, "sites": [["Ba", "1a", 0, 0, 0], ["Cr", "1b", 0, 0, 0.5], ["Sn", "2i", 0.3545, 0.4952, 0.2651], ["F", "2i", 0.2227, 0.8522, 0.6679], ["F", "2i", 0.1153, 0.404, 0.8117], ["F", "2i", 0.2984, 0.8655, 0.2792], ["F", "2i", 0.5243, 0.7009, -0.0297]], "relaxed_in": "r²SCAN+U+rVV10 (U = 1 eV on Cr)", "before_relaxation": {"source": "a calculated one from the Alexandria database", "space_group": "P-1", "cell": {"a": 4.404, "b": 6.257, "c": 7.88, "alpha": 88.79, "beta": 81.75, "gamma": 89.14}, "sites": [["Ba", "1a", 0, 0, 0], ["Cr", "1b", 0, 0, 0.5], ["Sn", "2i", 0.4272, 0.545, 0.2616], ["F", "2i", 0.0229, 0.8124, 0.7039], ["F", "2i", 0.0574, 0.3387, 0.7697], ["F", "2i", 0.3888, 0.863, 0.3739], ["F", "2i", 0.4938, 0.7308, 0.0208]]}}, "values": {"formation_energy_eV_per_atom": -2.952, "energy_above_hull_meV_per_atom": 74, "band_gap_eV": 2.68, "gap_is_direct": false, "least_direct_gap_eV": 2.69, "density_g_per_cm3": 5.24, "volume_Å3_per_atom": 15.29, "magnetic_order": "antiferromagnetic", "kind_of_order_is_decided_in_this_method": true, "net_moment_μB_per_formula_unit": 0.0, "formation_energy_with_spin_orbit_eV_per_atom": -2.946, "band_gap_with_spin_orbit_eV": 2.67, "dimensions_of_bonding": 3, "is_polar": false, "nearest_neighbours_Å": {"Cr–F": 1.94, "Sn–F": 2.18, "Ba–F": 2.65}, "neighbours": {"Ba": "12 F at 2.65 to 2.97 Å [BaF₁₂ cuboctahedron]", "Cr": "4 F (2 at 1.94 and 2 at 1.98 Å) [CrF₄ square]", "Sn": "6 F (5 at 2.18 to 2.36 and 1 at 2.86 Å) [1 more F at 3.19 Å]", "F1": "1 Cr at 1.94 Å, 1 Ba at 2.65 Å and 1 Sn at 2.86 Å", "F2": "2 Sn at 2.18 and 2.29 Å (140° apart) and 1 Ba at 2.67 Å", "F3": "1 Cr at 1.98 Å, 1 Sn at 2.36 Å (Cr–F–Sn 127°) and 2 Ba at 2.83 and 2.97 Å", "F4": "2 Sn at 2.24 and 2.25 Å (112° apart) and 2 Ba at 2.80 and 2.91 Å"}, "shortest_distances_of_other_pairs_Å": {"Cr–Sn": 3.42, "Sn–Sn": 3.69, "Ba–Cr": 3.78, "Ba–Sn": 4.0}, "lowest_mixture_of_other_formulas": [{"formula": "BaCrF5", "space_group": "P2_12_12_1", "share_of_atoms": 0.583, "formation_energy_eV_per_atom": -3.628, "structure_is_from": "the Materials Project"}, {"formula": "SnF2", "space_group": "Pbcn", "share_of_atoms": 0.375, "formation_energy_eV_per_atom": -2.426, "structure_is_from": "our own calculations"}, {"formula": "Sn", "share_of_atoms": 0.042}], "energy_above_that_mixture_meV_per_atom": 74}, "notes_on_the_results": {"notes": ["DFT reaches this structure both by itself and after a learned potential has taken the relaxation's first steps. No distortion of lower symmetry was looked for, except any that an order of spins or orbitals brings, so the crystal may be unstable against one.", "The crystal's relaxation moved far from the starting structure.", "Through its 12 F, Ba shares faces with 2 Ba and 4 Sn, edges with 2 Cr and 2 Sn, and corners with 2 Cr and 2 Sn. Through its 4 F, Cr shares edges with 2 Ba, and corners with 2 Ba and 4 Sn. Through its 6 F, Sn shares faces with 2 Ba, edges with 1 Ba and 1 Sn, and corners with 1 Ba, 2 Cr and 2 Sn (Sn–F–Sn 140°).", "The crystal's strongest bonds, judged by their lengths, formed layers before its relaxation, and now form a three-dimensional network. A bond that joins them, Sn–F, has shortened from 2.82 to 2.24 Å.", "The SnF₂ in the mixture lies 5 meV per atom below a measured form, which is in space group C2/c (COD 1523455).", "Occupations of the d shells' natural orbitals, out of 1 for each spin, with U = 1 eV on Cr: Cr, majority 0.99 × 2, 0.98, 0.89, 0.20 and minority 0.15, 0.07, 0.06, 0.05, 0.03.", "The electrons with a U may settle in several states, and this is the lowest that a search found in this cell."]}, "run_times": {"relaxation_and_ground_state": ["The learned potential PET-OMat, first guess at the structure, which DFT may not use (12 atoms): 8 s on 4 vCPUs (Intel Xeon).", "r²SCAN+U+rVV10 single point, 28 runs (spin-polarised): from 7 s (12 atoms, 40 k-points) to 43 s (24 atoms, 120 k-points) on 16 vCPUs (AMD EPYC), summing to 6.6 min.", "r²SCAN+U+rVV10 single point (12 atoms, 54 k-points, light settings): 9 s on 4 vCPUs (AMD EPYC).", "r²SCAN+U+rVV10 search for the lowest filling of the orbitals, 3 runs (spin-polarised, light settings): from 16 s (12 atoms, 12 k-points) to 40 s (24 atoms, 8 k-points) on 4 vCPUs, summing to 74 s.", "r²SCAN+U+rVV10 relaxation, 4 runs (12 atoms, spin-polarised): from 8 s (54 k-points, 2 steps) to 45 s (48 k-points, 18 steps) on 16 vCPUs (AMD EPYC), summing to 1.7 min.", "r²SCAN+U+rVV10 single point with band energies, 3 runs (24 atoms, spin-polarised): from 17 s (24 k-points, bands at 12 k-points) to 54 s (120 k-points, bands at 114 k-points) on 16 vCPUs (AMD EPYC), summing to 1.8 min.", "r²SCAN+U+rVV10+SOC single point with band energies (24 atoms, 24 k-points, bands at 12 k-points): 2.8 min on 16 vCPUs (AMD EPYC).", "Together these used 3.5 vCPU-hours."]}}